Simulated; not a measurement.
{"film": "amorphous In–Ga–Zn oxide (In:Ga:Zn = 3:1:2)", "defect": "an oxygen vacancy", "series": "Oxygen vacancies in amorphous In–Ga–Zn oxide (In:Ga:Zn = 3:1:2), from site to site", "method": "Plane-wave PAW DFT in our DFT code, at the one k-point (¼, ¼, ¼) and at the film's own fixed lattice. r²SCAN found the structures, with the middle of a smooth cutoff at 330 eV in the searches and then at 540 eV. HSE06, DD-PBE0 and HISS are single points at those structures, at 510 eV. DD-PBE0 has 1/ε∞ = 0.26 of exact exchange, by the film's calculated ε∞, and HISS is a double range-separated hybrid. An even number of electrons was relaxed without spin, and then tested for a lower magnetic state in r²SCAN, but in the hybrids only at saddles with a narrow gap. \"HSE06, relaxed\" is no single point, but has each structure converged again in HSE06. At each charge DFT relaxed starting structures about the site, and for a full shell that stayed there a learned potential proposed more. The lowest form at the site was taken, which needn't be the lowest in the cell. Where hops were searched, it then settled, step by step, into any lower minimum that it reaches with its electrons kept, either over less than 0.2 eV or, if that minimum is no hop away, by a way no higher than its lowest hop. Values are for the settled form unless they say otherwise. A vacancy lies at that O site of the perfect film which is left over when all O are matched to those by the least movement, so it can move while trapped electrons stay on some of the same metals. An ionised one often settles at another site, and its main level then includes that move. Annealing, which wasn't done, would let an ionised one find lower sites and the glass close up further about it, and so raise its levels. A formation energy has the Fermi level at the conduction edge, counts O from ½O₂ and H from ½H₂ at rest, and has Kumagai and Oba's correction for a charge's images. A level (q/q′) is the Fermi level at which those charges tie. Levels are counted from the same method's conduction edge in the perfect cell, with its atoms at rest, so a negative one is in the gap and a positive one in the band. That edge is at Γ, from a 2×2×2 mesh. Electrons that spread over more than a quarter of the atoms are the band's, and give no value. Atoms' shares and charges, lengths and harmonic wavenumbers are r²SCAN's. A free energy adds the ideal gas and three modes for each atom that comes or goes, and no other change in the film's vibrations or edges. To see whether the glass itself had relaxed, each full shell's form was undone, with any missing O put back in the best of up to 25 holes. A form one hop away wasn't, and may include such a gain. It's the end of one of the lowest few hops, and others may end lower. In, Ga and Zn count as bonded to O within 2.65, 2.35 and 2.5 Å, and to H within 2.45, 2.2 and 2.25. A bond to O is broken or made if it passes that by 0.15 Å on both sides. Coordinates are in Å from the O, the vacant site, the H or the middle of two H.", "film's_making": "The film is modelled by 7 cubic, periodic and stoichiometric cells of 168 atoms, with no surface and no hydrogen of their own. A learned potential cooled each from a melt, at 10 K/ps from 1,900 to 700 K, at no pressure. 1 more of this film's cells was dropped for beginning to crystallise. r²SCAN relaxed the cells to zero pressure, though a cube keeps a shear stress of about 1 GPa, and aged them: it put a vacancy (neutral, and +2) or a proton at each O, or a hydride beside each metal atom, relaxed, undid that and relaxed again, and kept any form that was over 0.04 eV lower with no O–O or metal–metal bond. A wider search can still find lower ones. A sputtered or ALD film isn't made so, and its structure may differ.", "known_errors": "At 34 sites r²SCAN's search was repeated with twice the effort and another seed. Of their 60 forms, 49 kept their energy within 0.05 eV. Seven came out lower, by up to 0.4 eV (about 30% of r²SCAN's gap), and four higher, by up to 0.75. Forms in five compositions were relaxed again in cells eight times as large, in r²SCAN at the lower cutoff and with no new search. Some bare vacancies then gave their electrons to the band, and fell by 0.4 to 1.5 eV (30% of r²SCAN's gap or more), so the small cell can hold forms that a film wouldn't. They were all three neutral ones whose filled level lay within 0.3 eV of the conduction edge, three of 13 from there to 0.7, and seven of nine at +1 within 0.6, but none of 13 deeper forms. With electrons kept at the defect, 39 levels moved by 0.05 eV (root mean square; 4% of that gap), and 81 formation energies by 0.06, but 20 others, in which more than five atoms move over 0.5 Å, by 0.18 (15%). At the same structures, 16 r²SCAN levels differed in VASP by 0.04 eV, and 40 formation energies by 0.07 (root mean squares; 3 and 5% of the gap). From each method's conduction edge, 29 levels lay on average 0.57 eV higher in r²SCAN than in the RPA with G₀W₀'s edge, and 0.40 higher in HSE06 (19 and 14% of G₀W₀'s gap). DD-PBE0's and HISS's differed from the RPA's by 2 and 5% of it (root mean squares), though their gaps are 17% wider. Where the ionised vacancy barely stays at its site, how far it settles depends on the search. ", "lab_check": "We found no measured thermodynamic level or formation energy of this defect in an amorphous film, so those and their trends with composition are unchecked. In crystalline ZnO, each method makes the vacancy deep, with no stable +1 charge, as is observed. Its filled level's depth there was 32% (1.0 eV) less than its absorption peak's energy in HSE06, which misses our bar of 0.8 eV, and 9 to 11% less in DD-PBE0 and HISS. With no bar set, 53 neutral vacancies' filled levels in amorphous InGaZnO₄ were compared with the mean optical depths of states in two sorts of transistor, which were put down to vacancies only by comparison with DFT. On average HSE06's were 17 and 31% too shallow, DD-PBE0's 36 and 13% too deep, and HISS's within 15%. HSE06's gap of amorphous InGaZnO₄ is 21% under measured ones, and DD-PBE0's and HISS's are 8 to 9% over.", "cell": {"atoms": "In36 Ga12 Zn24 O96", "side_Å": 13.04, "film's_density_g/cm³": 6.19}, "site": "cell 3, site 78 (In2GaZn), an O that was chosen at random, apart from its cell's others, but its defect then led to a lower form of the cell, in which it needn't be a typical one", "that_O_in_the_perfect_film": {"its_metals_(and_how_many_O_each_has)": "Ga at 1.86 Å (4 O), Zn at 2.03 Å (4 O), In at 2.13 Å (6 O), In at 2.39 Å (6 O)", "Bader_charge_e": -1.31, "electron's_potential_energy_over_the_mean_at_O_eV": 0.01, "atoms_within_3.5_Å_xyz": "O 0.00 0.00 0.00; Ga 1.83 -0.31 0.14; Zn -0.66 -0.50 1.85; In -1.26 1.59 -0.62; In -0.49 -2.29 -0.48; O 1.49 -2.02 0.60; O -1.99 -1.66 0.88; O 0.49 2.17 -1.82; O 0.07 1.16 2.70; O 2.45 0.85 1.47; Ga 1.11 2.34 1.56; O -2.56 1.31 1.10; O -2.64 -0.03 -1.65; O 0.43 -2.07 -2.32; O 2.91 0.05 -1.31; O -0.38 3.16 0.66"}, "cell's_gap_eV": {"r²SCAN": 1.1, "HSE06": 2.16, "DD-PBE0": 2.95, "HISS": 3.07, "HSE06, relaxed": 2.2}, "calculated_static_permittivity_in_the_correction": 13.9, "charges": [{"charge": "+2", "starting_structures": "28, of which 11 went to another place or bonding", "has_settled_at_another_O_site": {"its_metals_(and_how_many_O_each_has)": "Zn at 1.90 Å (4 O), Zn at 1.91 Å (4 O), In at 2.07 Å (6 O)", "Bader_charge_e": -1.29, "electron's_potential_energy_over_the_mean_at_O_eV": 1.01}, "from_the_chosen_site_Å": 5.93, "film's_change": {"furthest_move": "O by 2.61 Å", "move_over_0.5_Å": "4 O, 2 In and 2 Zn", "bonds_broken": "7 In–O and 4 Zn–O", "bonds_made": "5 In–O, 2 Ga–O and 3 Zn–O"}, "atoms_within_3.5_Å_xyz": "O 2.09 0.43 0.30; Zn -1.49 -1.08 1.19; In 2.03 -1.16 -1.09; O -0.06 -1.39 2.32; O -1.53 0.33 -2.37; Zn -0.79 2.06 -1.82; O -2.10 -2.09 -0.37; O 0.38 -2.34 -1.99; Zn 0.89 0.17 3.06; O 1.59 0.12 -2.78; O -2.73 0.26 1.70; In 1.99 2.50 0.46; O 0.95 2.78 -1.45; O -1.57 2.87 -0.15", "formation_energy_eV": {"r²SCAN": 1.57, "HSE06": 1.71, "DD-PBE0": 2.41, "HISS": 2.68, "HSE06, relaxed": 1.76}, "of_which_the_images'_correction_in_r²SCAN_eV": 0.41, "formation_energy_at_the_chosen_site,_before_it_settles_eV": {"r²SCAN": 2.38, "HSE06": 2.56, "DD-PBE0": 3.28, "HISS": 3.66, "HSE06, relaxed": 2.63}}, {"charge": "+1", "starting_structures": "3, of which 3 gave electrons to the conduction band", "no_form": "r²SCAN found none here, and the hybrids weren't tried."}, {"charge": "0", "starting_structures": "35, of which 10 gave electrons to the conduction band", "trapped_electrons": {"of_the_highest_filled_level": "Ga with 3 O has 21% (and gains 0.73 e), In with 5 O has 10% (and gains 0.33 e)", "closest_of_those_metals": "Ga–In at 3.06 Å, against 3.70 in the perfect film"}, "film's_change": {"furthest_move": "Ga by 0.45 Å", "bonds_made": "1 Zn–O"}, "atoms_within_3.5_Å_xyz": "Ga 1.46 -0.08 -0.03; In -1.12 1.47 -0.58; Zn -0.43 -0.70 1.87; O 1.16 -1.82 0.62; In -0.64 -2.46 -0.55; O -1.89 -1.61 0.89; O 0.08 1.06 2.64; O 0.59 2.16 -1.81; O 2.43 0.88 1.35; Ga 1.14 2.35 1.55; O -2.56 1.31 1.06; O -2.60 -0.11 -1.63; O 2.81 0.02 -1.36; O 0.37 -2.08 -2.30; O -0.36 3.16 0.66", "trapped_electrons'_Kohn–Sham_level_eV": {"r²SCAN": -0.36, "HSE06": -0.85, "DD-PBE0": -1.56, "HISS": -1.28, "HSE06, relaxed": -0.97}, "formation_energy_eV": {"r²SCAN": 3.91, "HSE06": 3.72, "DD-PBE0": 3.76, "HISS": 4.29, "HSE06, relaxed": 3.71}}], "level_(+2/0)_from_the_conduction_edge_eV": {"r²SCAN": 1.17, "HSE06": 1.01, "DD-PBE0": 0.68, "HISS": 0.8, "HSE06, relaxed": 0.97}, "stable_charge_at_the_conduction_edge,_before_any_hop": {"r²SCAN": "+2", "HSE06": "+2", "DD-PBE0": "+2", "HISS": "+2", "HSE06, relaxed": "+2"}, "those_methods_agree_on_it": true, "levels_with_every_charge_at_the_chosen_site_eV": {"(+2/0)": {"r²SCAN": 0.77, "HSE06": 0.58, "DD-PBE0": 0.24, "HISS": 0.31, "HSE06, relaxed": 0.54}}, "notes": ["Adding this defect and undoing it lowered the cell by 1.27 eV in r²SCAN, so the search began again from the lower cell, in which the chosen O may have moved, and all values are counted from that.", "At charge 0, r²SCAN's search found a way under 0.2 eV high on which it gives electrons to the conduction band."], "note_on_the_runs": "A run of rough relaxations has up to four, with the time of all and the steps of the longest.", "run_times": ["rough r²SCAN relaxations of a search, in our DFT code, 128 runs (167 to 168 atoms): 42 to 1,007 s each on 8 vCPUs (AMD EPYC, Intel Xeon).", "relaxations with a learned potential, and not DFT, 7 runs (167 atoms): 4 to 10 s each on one shared H100.", "r²SCAN relaxation and single point, in our DFT code, 8 runs (167 to 168 atoms): 185 to 313 s each on 8 vCPUs (AMD EPYC).", "single points in HSE06, DD-PBE0, HISS, with the search for lower states, in our DFT code, 4 runs (167 to 168 atoms): 37 to 39 s each on one H200.", "HSE06 relaxation and single point, in our DFT code, 4 runs (167 to 168 atoms): 21 to 27 s each on one H200.", "the molecule O₂ in each method, in our DFT code (2 atoms): 46 s on one H200.", "r²SCAN force constants by finite differences, in our DFT code (168 atoms): 256 s on 8 vCPUs (AMD EPYC).", "single points in r²SCAN, HSE06, DD-PBE0, HISS, with the search for lower states, in our DFT code (168 atoms): 120 s on one H200.", "single points in HSE06, with the search for lower states, in our DFT code (168 atoms): 35 s on one H200."]}